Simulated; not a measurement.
{"formula": "ErNbO4", "space_group": "C2/c", "property": "refractive index and optical absorption", "method": {"name": "r²SCAN by independent particles, moved to HSE06's gap, without excitons, local fields, phonons or spin–orbit coupling", "program": "our DFT code"}, "notes": ["The 4f electrons of Er are held in the core, so every transition from or to them is missing, and the real crystal can absorb light below these onsets.", "The onsets share the error of HSE06's gap. In our tests on 35 oxides of early transition metals to which it gave over 4 eV, HSE06's gap was always wider than the measured one, mostly an edge of absorption, by 1.0 eV on average.", "Coordinates of k are in the reciprocal axes of the conventional cell.", "The remaining notes are on the crystal's structure and ground state.", "Er is calculated as trivalent, with its 4f electrons held in the core, so their moment and levels are left out. Its PAW file is pslibrary's, regenerated with an added f projector that was set by agreement with VASP.", "The gap in r²SCAN is usually too narrow, but the 4f levels that are left out, above all Pr's and Tb's, can really lie inside a wide gap, and make the real one narrower still."], "values": {"refractive_index_at_long_wavelengths": 2.1, "electronic_permittivity": 4.43, "refractive_index_at_589_nm": 2.15, "refractive_index_at_589_nm_by_polarisation": {"along b": 2.09, "nearly perpendicular to the bc plane": 2.13, "at 8° from c": 2.22}, "birefringence_at_long_wavelengths": 0.114, "birefringence_at_589_nm": 0.124, "abbe_number": 37, "onset_of_direct_absorption_at_1_per_μm_eV": 5.4, "onset_above_band_gap_eV": 0.17, "onset_of_direct_absorption_at_10_per_μm_eV": 5.67, "direct_absorption_at_589_nm_per_μm": 0, "efficiency_of_an_ideal_solar_cell_0.5_μm_thick_by_direct_absorption_percent": 0.0}, "structure": {"cell": {"a": 7.037, "b": 10.872, "c": 5.067, "beta": 132.05}, "sites": [["Er", "4e", 0, 0.1282, 0.25], ["Nb", "4e", 0, 0.6092, 0.25], ["O", "8f", 0.1633, 0.2884, 0.6624], ["O", "8f", 0.2508, 0.0322, 0.7951]], "relaxed_in": "r²SCAN", "starting_structure": "a calculated one from the Materials Project"}, "ground_state": {"method": "r²SCAN", "program": "our DFT code", "energy_above_hull_meV_per_atom": 0, "magnetic_order_without_4f_moments": "none"}, "notes_on_the_results": {"notes": ["Every transition is moved up by 1.08 eV, which makes the least direct gap 5.39 eV, as in HSE06. The band gap in HSE06 is 5.23 eV, and without phonons nothing is absorbed between the two.", "The transition across r²SCAN's least direct gap, at a point near k = (0, 0.86, 0), is weak: its Kane energy 2|p|²/m is 0.44 eV, as a mean over polarisations. The first transition at that point whose mean Kane energy is 1 eV or more lies 1.00 eV higher.", "Some polarisation reaches 1 per μm at 5.39 eV, and at 5.61 eV all of them do, a spread of 0.22 eV. The first polarisation lies nearly perpendicular to the ab plane and the last along b, 90° apart.", "Up to 12 eV, the mean ε₂, smoothed, has peaks of 5.8 at 6.5 eV and 7.3 at 9.6 eV."], "on_the_method": {"known_error": "We have no test with 4f electrons held in the core, and in our tests on 54 other crystals with direct gaps over 1.2 eV, it missed the refractive index measured below the gap by 3% on average."}}, "run_times": {"this_property": ["Our DFT code, HSE06 single point with band energies (12 atoms, 45 k-points, bands at 11 k-points): 2.1 min on 16 vCPUs (Intel Xeon).", "Our DFT code, r²SCAN single point with independent-particle optics, 2 runs (12 atoms, 128 k-points): 14 s (1 k-point for the optics, 41 empty bands) and 4.9 min (54 empty bands) on 4 vCPUs (AMD EPYC).", "Together these used 55 vCPU-minutes."]}}